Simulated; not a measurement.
{"formula": "YSc2Al", "space_group": "Immm", "property": "magnetic ground state among collinear orders", "method": {"name": "r²SCAN", "program": "our DFT code", "known_error": "On metals with no moment on V to Ni or in an f shell in our tests, it told rightly whether a magnet has a net moment or is an antiferromagnet in 4 of 7, gave moments to 7 of 18 that have no magnetic order, and made weak magnets' moments several times too large. Its competing phases and elements may have used any of our builds. Put on one zero, their energies agreed within 0.13 meV per atom in nine of ten, but about one magnetic run in fifty ended in another state."}, "values": {"magnetic_order": "none", "kind_of_order_is_decided_in_this_method": true, "net_moment_μB_per_formula_unit": 0.0}, "structure": {"cell": {"a": 3.531, "b": 5.135, "c": 10.733}, "sites": [["Y", "2a", 0, 0, 0], ["Sc", "4j", 0.5, 0, 0.2817], ["Al", "2c", 0.5, 0.5, 0]], "relaxed_in": "r²SCAN", "starting_structure": "a calculated one from the Alexandria database"}, "ground_state": {"method": "r²SCAN", "program": "our DFT code", "energy_above_hull_meV_per_atom": 47}, "repeats": [{"of": "relaxation and ground state", "report": ["VASP relaxed YSc₂Al again in r²SCAN, from our DFT code's structure but with its own starting spins, with VASP's own PAW files and energies of the elements. Our DFT code's values are in brackets.", "It has space group Immm, with a = 3.532 Å (3.531 Å), b = 5.133 Å (5.135 Å), c = 10.735 Å (10.733 Å), and no atom shifted by more than 0.002 Å within the cell.", "Formation energy: −0.234 eV per atom (−0.235).", "Volume: 24.33 Å³ per atom (24.33).", "Gap: 0.00 eV (0.00)."], "run_times": {"this_calculation": ["VASP, r²SCAN single point, 3 runs (4 atoms, light settings): from 76 s (243 k-points) to 2.0 min (243 k-points, spin-polarised) on 4 vCPUs (AMD EPYC), summing to 4.5 min.", "The learned potential PET-OMat, finite-difference Hessian to precondition DFT's relaxation, 2 runs (4 atoms): 9 s each on 4 vCPUs (Intel Xeon).", "VASP, r²SCAN relaxation (4 atoms, 192 k-points, 3 steps): 4.8 min on 4 vCPUs (AMD EPYC).", "VASP, r²SCAN relaxation (4 atoms, 1,125 k-points, 3 steps): 5.1 min on 16 vCPUs (Intel Xeon).", "VASP, r²SCAN single point with band energies (4 atoms, 480 k-points, bands at 193 k-points): 2.9 min on 16 vCPUs (AMD EPYC).", "Together these used 2.8 vCPU-hours."]}}], "notes_on_the_results": {"notes": ["No lower state came from starting with parallel or opposed spins."]}}